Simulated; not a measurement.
{"formula": "La2RuAl", "space_group": "Cm", "property": "electric field gradients and quadrupole couplings", "method": {"name": "r²SCAN", "program": "dft", "known_error": "In our tests on 74 crystals, none a known magnet or with a U, 83 quadrupole couplings lay typically 10% from the measured ones, but small ones can be far off, and in four salts with nearly degenerate d orbitals Fe's Mössbauer splittings were mostly 1.6 to 3 times too large."}, "notes": ["The gradients are for atoms at rest. Vzz is the tensor's principal value of largest size. A coupling is the size of eQVzz/h, for the isotope's tabulated quadrupole moment Q (Stone, IAEA, INDC(NDS)-0833, 2021). A site's number counts its element's sites in the structure's order.", "The gradients are those of the magnetic state, whose order, uneven filling of the orbitals or slight distortion can give a site a gradient or an asymmetry that the structure's symmetry forbids. Where it makes a site's atoms differ, the largest is given. An NQR line leaves out the hyperfine field of that order, which would split it."], "caution": "Some of these results are doubtful; see the notes after them.", "values": {"sites": {"La1": {"Vzz_1e21_V_per_m2": -6.75, "asymmetry": 0.27, "isotope": "139La", "quadrupole_coupling_size_MHz": 33.6, "highest_NQR_line_MHz": 7.15}, "La2": {"Vzz_1e21_V_per_m2": -5.1, "asymmetry": 0.58, "isotope": "139La", "quadrupole_coupling_size_MHz": 25.4, "highest_NQR_line_MHz": 5.25}, "Ru": {"Vzz_1e21_V_per_m2": -15.1, "asymmetry": 0.45, "isotope": "101Ru", "quadrupole_coupling_size_MHz": 168, "highest_NQR_line_MHz": 48.7}, "Al": {"Vzz_1e21_V_per_m2": -3.38, "asymmetry": 0.83, "Vzz_axis": "along a (towards a neighbouring Ru)", "isotope": "27Al", "quadrupole_coupling_size_MHz": 12.0, "highest_NQR_line_MHz": 3.26}}}, "structure": {"cell": {"a": 8.466, "b": 3.881, "c": 7.583, "beta": 108.33}, "sites": [["La", "2a", 0, 0, 0], ["La", "2a", 0.1518, 0, 0.5366], ["Ru", "2a", 0.4748, 0, 0.2646], ["Al", "2a", 0.7777, 0, 0.2694]], "relaxed_in": "r²SCAN", "starting_structure": "a calculated one from the Alexandria database"}, "ground_state": {"method": "r²SCAN", "program": "dft", "energy_above_hull_meV_per_atom": 100, "magnetic_order": "ferromagnetic", "kind_of_order_is_decided_in_this_method": false}, "notes_on_the_results": {"notes": ["By Löwdin's projections, Al's p orbital along the axis of Vzz holds 0.75 electrons, and the two across it 0.70 each on average. These counts move charge from anions to cations, so they compare only between sites with like neighbours, and to about 0.03 electron. In our tests an imbalance of under 0.2 electron followed the gradient poorly.", "At La1, La2 and Ru, a coarser mesh of k-points may change the gradient by up to a quarter, or by 0.04 × 10²¹ V/m² where it is small.", "Where the asymmetry is near 1, Vzz's sign and axis say little.", "The remaining notes are on the crystal's structure and ground state.", "Another structure of this formula, one built by analogy with a form of Ce₂RuAl, in space group P6_3cm, lies 69 meV per atom below the crystal.", "The magnetic order is undecided, since the lowest states are too close to rank with confidence. DFT often gives a metal weak moments that the real one lacks, so this one's may not be real."]}, "run_times": {"this_property": ["r²SCAN single point with electric field gradients, 2 runs (4 atoms, spin-polarised): 4.1 min (3,456 k-points) and 11 min (9,000 k-points) on 16 vCPUs (Intel Xeon).", "r²SCAN single point (4 atoms, 1,944 k-points, spin-polarised): 3.4 min on 16 vCPUs (Intel Xeon).", "Together these used 5.0 vCPU-hours."]}}